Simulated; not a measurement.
{"material": "SrIrP", "space_group": "P2_13 (198)", "method": "Plane-wave PAW DFT in our DFT code, on a perfect, fully ordered crystal, which may really be disordered, or stable only at another pressure or temperature. The main method, r²SCAN, relaxed it at 0 K within its space group, and searched its primitive cell for a lower electronic or magnetic state. Its Fermi surface is in r²SCAN, PBEsol, LAK (the meta-GGA of Lebeda, Aschebrock and Kümmel), HSE06 and r²SCAN with spin–orbit coupling, all from that structure and any moments, with no further search. Spin–orbit coupling is left out unless it's named. The interpolated bands were cut into sheets at a row of energies, for a thermal mean at 295 K, and Chambers's formula was summed over the electrons' semiclassical orbits on them, without magnetic breakdown. Except in any section on phonons, the scattering isn't calculated. Every state is assumed to have either the same mean free path λ or the same relaxation time, whose size then cancels from the weak-field Hall coefficient.", "definitions": "The Hall tensor R is that of E = (R B) × J, and is negative for electrons. Its mean is a third of its trace. The Hall density is 1/|eR|, from that mean, and counts the carriers only for a single round pocket. ρλ is the resistivity times an equal path, and its mean is that of the mean conductivity. The Hall mobility is the size of the mean R over the mean resistivity, so in an anisotropic metal it mixes directions. It's left out where the anisotropy is extreme, or puts it above the mobility for every choice of axes. The ballistic conductance is per area of the named plane. x lies along a, y in the plane of a and b, and z at right angles to both.", "tests": "Our tests, as shares of a Hall tensor's largest component (or of 0.5e-10 m³/C, if that is more), for assumed scattering: in the main method, finer meshes and sheets moved about 4,000 metals' tensors at 0 K by a median 0.3%, about one in 100 by over 10%, and the worst by 56%. Our own sum over the triangles stands in for the orbits where the usual sheets failed, where ρλ differs over tenfold between directions, or where the tensors at 0 and 295 K lie very far apart. In PBEsol, VASP with BoltzTraP2 repeated 131 cells of up to 8 atoms within a median 2.5% for equal paths and 5% for equal times, though a tenth were over about 20% off, and the worst 73%. The finer settings moved the mean transverse magnetoresistance at 100 T nm by a median 0.3% of itself and up to 20%, where it's over 0.001%. HSE06's k-mesh is twice as coarse as the others', and neither it nor the phonons' meshes were tested.", "lab_check": "Our Hall coefficients missed their lab check, which was fixed beforehand for equal paths. In 15 nonmagnetic compounds at room temperature, two of them silicides and none an aluminide, the main method's differed from the measured ones by a median 59%, with one sign wrong, and 5 of 14 elements' signs were wrong too. For equal times the compounds' differed by 57%, with no sign wrong. With the phonons' own scattering they differed by 39%, with no sign wrong, in the 14 that gave a value. Most of the measurements are of films or were read off figures, and three doubtful ones were left out. Other studies of three of our worst misses, which we looked for only afterwards, differ from those used by up to tenfold and lie nearer to ours, so these figures may overstate our errors up to twofold.", "with_the_phonons'_scattering": "Its phonons weren't calculated, so its stability is unchecked too.", "Hall_coefficient_at_295_K_for_assumed_scattering_1e-10_m3_C": {"r²SCAN": {"equal_mean_free_paths": 9.69, "equal_relaxation_times": 12.2}, "PBEsol": {"equal_mean_free_paths": 9.97, "equal_relaxation_times": 13.2}, "LAK": {"equal_mean_free_paths": 9.68, "equal_relaxation_times": 11.9}, "HSE06": {"equal_mean_free_paths": 9.86, "equal_relaxation_times": 9.9}, "r²SCAN with spin–orbit coupling": {"equal_mean_free_paths": 9.6, "equal_relaxation_times": 10.9}}, "its_mean_for_equal_paths": {"sign": "All 5 methods with a value have it positive, though they share that assumption.", "range_across_methods_1e-10_m3_C": 0.37, "as_percent_of_their_mean_size": 3.8}, "from_that_mean": {"r²SCAN": {"sign": "as of holes", "Hall_density_1e22_per_cm3": 0.644, "Hall_density_per_atom": 0.137, "Hall_mobility_for_each_nm_of_path_cm2_V_s": 2.55}, "PBEsol": {"sign": "as of holes", "Hall_density_1e22_per_cm3": 0.626, "Hall_density_per_atom": 0.133, "Hall_mobility_for_each_nm_of_path_cm2_V_s": 2.59}, "LAK": {"sign": "as of holes", "Hall_density_1e22_per_cm3": 0.645, "Hall_density_per_atom": 0.137, "Hall_mobility_for_each_nm_of_path_cm2_V_s": 2.55}, "HSE06": {"sign": "as of holes", "Hall_density_1e22_per_cm3": 0.633, "Hall_density_per_atom": 0.134, "Hall_mobility_for_each_nm_of_path_cm2_V_s": 2.58}, "r²SCAN with spin–orbit coupling": {"sign": "as of holes", "Hall_density_1e22_per_cm3": 0.65, "Hall_density_per_atom": 0.138, "Hall_mobility_for_each_nm_of_path_cm2_V_s": 2.41}}, "by_band_in_r²SCAN_for_equal_paths": {"about": "The bands near the Fermi level, upwards in energy, but for those with next to no part. Two that a screw axis sticks together on a face of the zone count as one.", "bands": [{"percent_of_the_conductivity": 14.6, "part_of_the_mean_Hall_coefficient_1e-10_m3_C": 5.61}, {"percent_of_the_conductivity": 44.5, "part_of_the_mean_Hall_coefficient_1e-10_m3_C": 10.8}, {"percent_of_the_conductivity": 40.9, "part_of_the_mean_Hall_coefficient_1e-10_m3_C": -6.67}]}, "magnetoresistance": {"about": "The rise of the resistivity in a field, in % and to no finer than 0.001, for equal paths. It depends only on the field times the path. A mean is over fields and currents along x, y and z. These values have no lab check.", "transverse_mean": {"r²SCAN": {"100 T nm": 0.75, "1000 T nm": 40.0}, "PBEsol": {"100 T nm": 0.79, "1000 T nm": 41.0}, "LAK": {"100 T nm": 0.75, "1000 T nm": 39.0}, "HSE06": {"100 T nm": 0.76, "1000 T nm": 39.0}, "r²SCAN with spin–orbit coupling": {"100 T nm": 1.1, "1000 T nm": 44.0}}, "longitudinal_mean": {"r²SCAN": {"100 T nm": 0.31, "1000 T nm": 9.4}, "PBEsol": {"100 T nm": 0.34, "1000 T nm": 10.0}, "LAK": {"100 T nm": 0.31, "1000 T nm": 9.7}, "HSE06": {"100 T nm": 0.3, "1000 T nm": 9.1}, "r²SCAN with spin–orbit coupling": {"100 T nm": 0.33, "1000 T nm": 6.9}}}, "Fermi_surface": {"r²SCAN": {"rho_lambda_1e-16_ohm_m2": 38.0, "mean_speed_1e5_m_s": 5.14, "ballistic_conductance_1e15_S_m2": {"(001)": 0.187, "(110)": 0.196, "(111)": 0.208}}, "PBEsol": {"rho_lambda_1e-16_ohm_m2": 38.5, "mean_speed_1e5_m_s": 4.82, "ballistic_conductance_1e15_S_m2": {"(001)": 0.185, "(110)": 0.193, "(111)": 0.204}}, "LAK": {"rho_lambda_1e-16_ohm_m2": 37.9, "mean_speed_1e5_m_s": 5.19, "ballistic_conductance_1e15_S_m2": {"(001)": 0.188, "(110)": 0.196, "(111)": 0.208}}, "HSE06": {"rho_lambda_1e-16_ohm_m2": 38.2, "mean_speed_1e5_m_s": 6.01, "ballistic_conductance_1e15_S_m2": {"(001)": 0.184, "(110)": 0.194, "(111)": 0.207}}, "r²SCAN with spin–orbit coupling": {"rho_lambda_1e-16_ohm_m2": 39.9, "mean_speed_1e5_m_s": 4.78, "ballistic_conductance_1e15_S_m2": {"(001)": 0.178, "(110)": 0.187, "(111)": 0.197}}}, "at_0_K": {"Hall_coefficient_1e-10_m3_C": {"r²SCAN": {"equal_mean_free_paths": 9.77, "equal_relaxation_times": 12.3}}, "largest_change_of_a_component_with_finer_meshes_and_sheets_in_r²SCAN": {"equal_mean_free_paths": {"1e-10_m3_C": 0.013, "percent_of_the_largest_component": 0.1}, "equal_relaxation_times": {"1e-10_m3_C": 0.009, "percent_of_the_largest_component": 0.1}}}, "copper_calculated_likewise": {"Hall_coefficient_at_295_K_1e-10_m3_C": {"with_the_phonons'_scattering": {"r²SCAN": -0.399, "PBEsol": -0.389, "RPBE": -0.477}, "equal_mean_free_paths": {"r²SCAN": -0.357, "PBEsol": -0.358, "LAK": -0.35, "HSE06": -0.375}, "equal_relaxation_times": {"r²SCAN": -0.452, "PBEsol": -0.453, "LAK": -0.444, "HSE06": -0.472}}, "transverse_magnetoresistance_at_100_T_nm_percent": {"r²SCAN": 0.027, "PBEsol": 0.027, "LAK": 0.027, "HSE06": 0.028}}, "structure_in_r²SCAN": {"conventional_cell": {"lengths_A": [6.341, 6.341, 6.341], "angles_deg": [90.0, 90.0, 90.0]}, "primitive_vectors_A": [[6.341, 0.0, 0.0], [0.0, 6.341, 0.0], [0.0, 0.0, 6.341]], "fractional_sites": [["Sr", 0.121, 0.121, 0.121], ["Sr", 0.379, 0.879, 0.621], ["Sr", 0.879, 0.621, 0.379], ["Sr", 0.621, 0.379, 0.879], ["Ir", 0.4083, 0.4083, 0.4083], ["Ir", 0.0917, 0.5917, 0.9083], ["Ir", 0.5917, 0.9083, 0.0917], ["Ir", 0.9083, 0.0917, 0.5917], ["P", 0.84, 0.84, 0.84], ["P", 0.66, 0.16, 0.34], ["P", 0.16, 0.34, 0.66], ["P", 0.34, 0.66, 0.16]]}, "run_times": ["r²SCAN relaxation of the crystal, with a search for lower electronic states, in our DFT code (12 atoms): 198 s on 32 vCPUs (AMD EPYC 9755).", "r²SCAN Fermi sheets at 295 K, with their orbits in a magnetic field, in our DFT code (12 atoms): 63 s on 16 vCPUs (Intel Xeon).", "r²SCAN Fermi sheets at 0 K, with their orbits in a magnetic field, in our DFT code, 2 runs (12 atoms): 49 to 113 s each on 16 vCPUs (Intel Xeon).", "PBEsol Fermi sheets at 295 K, with their orbits in a magnetic field, in our DFT code (12 atoms): 56 s on 16 vCPUs (Intel Xeon).", "LAK Fermi sheets at 295 K, with their orbits in a magnetic field, in our DFT code (12 atoms): 29 s on 16 vCPUs (AMD EPYC).", "HSE06 Fermi sheets at 295 K, with their orbits in a magnetic field, in our DFT code (12 atoms): 61 s on 16 vCPUs (Intel Xeon).", "r²SCAN with spin–orbit coupling Fermi sheets at 295 K, with their orbits in a magnetic field, in our DFT code (12 atoms): 159 s on 16 vCPUs (Intel Xeon)."]}